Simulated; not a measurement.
{"formula": "EuAl2Se4", "space_group": "Cccm", "property": "refractive index and optical absorption", "method": {"name": "r²SCAN+rVV10 by independent particles, moved to HSE06's gap, without excitons, local fields, phonons or spin–orbit coupling", "program": "dft", "known_error": "We have no test on magnets, and in our tests on 54 other crystals with direct gaps over 1.2 eV, it missed the refractive index measured below the gap by 3% on average."}, "notes": ["The onsets share the error of HSE06's gap. In our tests on three rock-salt chalcogenides of divalent europium, HSE06's gap was 1 to 1.5 eV narrower than the measured one, and we have no test on its other compounds.", "The remaining notes are on the crystal's structure and ground state.", "r²SCAN can make the volume of a compound of divalent Eu 5% too small.", "r²SCAN puts europium's filled 4f states too high, so the real gap may be much wider than r²SCAN's.", "r²SCAN+rVV10 can choose the wrong magnetic order, or give one to a crystal that really has none."], "caution": "Some of these results are doubtful; see the notes after them.", "structure": {"cell": {"a": 6.209, "b": 10.79, "c": 10.825}, "sites": [["Eu", "4a", 0, 0, 0.25], ["Al", "8l", 0.0012, 0.2595, 0], ["Se", "8k", 0.25, 0.25, 0.1692], ["Se", "8l", 0.236, 0.9187, 0]], "relaxed_in": "r²SCAN+rVV10", "starting_structure": "a calculated one from the Materials Project"}, "values": {"refractive_index_at_long_wavelengths": 2.19, "electronic_permittivity": 4.81, "refractive_index_at_589_nm": 2.26, "refractive_index_at_589_nm_by_polarisation": {"along a": 2.31, "along b": 2.24, "along c": 2.24}, "birefringence_at_long_wavelengths": 0.064, "birefringence_at_589_nm": 0.069, "abbe_number": 22, "onset_of_direct_absorption_at_1_per_μm_eV": 3.21, "onset_above_band_gap_eV": 0.12, "onset_of_direct_absorption_at_10_per_μm_eV": 6.19, "direct_absorption_at_589_nm_per_μm": 0, "efficiency_of_an_ideal_solar_cell_0.5_μm_thick_by_direct_absorption_percent": 2.6}, "ground_state": {"method": "r²SCAN+rVV10", "program": "dft", "energy_above_hull_meV_per_atom": 0, "magnetic_order": "ferromagnetic", "kind_of_order_is_decided_in_this_method": false}, "notes_on_the_results": {"notes": ["Every transition is moved up by 1.97 eV, which makes the least direct gap 3.09 eV, as in HSE06. That is also its band gap, to within 0.02 eV.", "The transition across r²SCAN+rVV10's least direct gap, at Γ, is weak: its Kane energy 2|p|²/m is 0.15 eV, as a mean over polarisations (0.17 along a, 0.17 along b and 0.11 along c). That is summed over the 14 transitions within about 0.03 eV of the lowest. The first transition at that point whose mean Kane energy is 1 eV or more lies 2.54 eV higher.", "The polarisations' onsets lie close together: their spread, from where one reaches 1 per μm to where all do, is 0.05 eV.", "Up to 10 eV, the mean ε₂, smoothed, has peaks of 0.83 at 3.6 eV, 0.84 at 4.3 eV and 13 at 7.7 eV.", "Sunlight (AM1.5G) offers 1.4 mA/cm² above the band gap of 3.09 eV, of which a film 500 nm thick on a mirror, with no reflection at its front, absorbs 1.0. With only the radiative loss of a perfect absorber with that gap, a film's efficiency would be 2.6%. That is as uncertain as the absorption near the edge.", "The shift exceeds the gap that it corrects, so the strength of the absorption near the edge is uncertain. Where that absorption is strong, the index is uncertain too, even at long wavelengths. In a magnet one shift for all transitions is crude, and those within an ion's own shell, which colour many such crystals, are missing. r²SCAN+rVV10 misplaces the f levels of Eu, so the transitions from or to them are unreliable.", "The remaining notes are on the crystal's structure and ground state.", "The magnetic order is undecided, since the lowest states are too close to rank with confidence.", "The gap depends on the order: in r²SCAN+rVV10 and on the same k-points, another state, with opposed spins and no net moment, has a gap that is 0.14 eV wider."]}, "run_times": {"this_property": ["HSE06 single point with band energies (14 atoms, 24 k-points, bands at 5 k-points, spin-polarised): 64 s on 16 vCPUs (AMD EPYC).", "r²SCAN+rVV10 single point with independent-particle optics, 2 runs (14 atoms, 120 k-points, spin-polarised): 57 s (1 k-point for the optics, 46 empty bands) and 7.7 min (90 empty bands) on 16 vCPUs (AMD EPYC).", "Together these used 2.6 vCPU-hours."]}}